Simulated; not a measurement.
{"formula": "CsLaCdTe3", "space_group": "Cmcm", "property": "Seebeck coefficient against doping and temperature", "of": {"carriers": "electrons"}, "method": {"name": "Boltzmann equation at a constant relaxation time, on HSE06's bands with spin–orbit coupling, as our own script fitted them to its levels and r²SCAN's", "program": "The DFT code and BoltzTraP2 26.3.1", "known_error": "In our only tests with gaps over 1 eV in r²SCAN, on three oxides and TiCoSb, whose gaps reach 2.2 eV, it fell short of all 14 measured coefficients, typically by a third."}, "notes": ["BoltzTraP2 interpolated the bands from 183 k-points that symmetry leaves distinct, and misses further points near the edges by about 2 meV.", "Each mass is that of one parabolic band with as many electrons and the same conductivity or Seebeck coefficient.", "While one sign of carrier conducts, the coefficient depends on how the relaxation time changes with energy, and not on its length. The second set of values has scattering in proportion to the density of states, which in doped crystals missed measurements by more, nearly always falling short, and sometimes had the wrong sign.", "Doping only moves the Fermi level in the static crystal's bands, which is crude at 10²¹ per cm³. Phonon drag and polarons are left out, and whether the crystal can be so doped or so heated isn't calculated.", "The remaining notes are on the crystal's structure and ground state.", "The gap in r²SCAN+rVV10 is typically 20 to 30% too narrow, by our tests.", "With spin–orbit coupling a gap in r²SCAN+rVV10 is usually too narrow, so it needn't be nearer the real one than the gap without."], "caution": "Some of these results are doubtful; see the notes after them.", "structure": {"cell": {"a": 4.661, "b": 16.607, "c": 12.196}, "sites": [["Cs", "4c", 0, 0.2535, 0.25], ["La", "4a", 0, 0, 0], ["Cd", "4c", 0, 0.5397, 0.25], ["Te", "4c", 0, 0.9351, 0.25], ["Te", "8f", 0, 0.3706, 0.5549]], "relaxed_in": "r²SCAN+rVV10", "starting_structure": "a measured one from the Crystallography Open Database"}, "values": {"net_doping_per_cm3": [1e+18, 1e+19, 1e+20, 1e+21], "seebeck_coefficient_microvolt_per_K": {"300 K": [-482, -289, -123, -38], "600 K": [-583, -386, -199, -71], "900 K": [-644, -446, -254, -101]}, "seebeck_coefficient_with_scattering_by_density_of_states_microvolt_per_K": {"300 K": [-403, -213, -78, 10], "600 K": [-515, -319, -145, -14], "900 K": [-577, -380, -193, -32]}, "seebeck_coefficient_by_axis_microvolt_per_K": {"a": {"300 K": [-487, -295, -128, -37], "600 K": [-590, -393, -206, -71], "900 K": [-649, -451, -259, -98]}, "b": {"300 K": [-439, -245, -71, -25], "600 K": [-514, -317, -126, -55], "900 K": [-567, -369, -178, -95]}, "c": {"300 K": [-491, -299, -127, -44], "600 K": [-586, -389, -200, -75], "900 K": [-648, -450, -258, -110]}}, "conductivity_over_relaxation_time_1e18_per_ohm_m_s": {"300 K": [0.046, 0.45, 4.3, 35], "600 K": [0.041, 0.4, 3.9, 32], "900 K": [0.037, 0.36, 3.5, 29]}, "conductivity_over_relaxation_time_by_axis_1e18_per_ohm_m_s": {"a": {"300 K": [0.094, 0.93, 9.1, 82], "600 K": [0.087, 0.87, 8.5, 76], "900 K": [0.081, 0.81, 7.9, 67]}, "b": {"300 K": [0.019, 0.18, 1.2, 1.8], "600 K": [0.011, 0.1, 0.78, 1.9], "900 K": [0.0068, 0.066, 0.55, 2.1]}, "c": {"300 K": [0.025, 0.25, 2.6, 21], "600 K": [0.024, 0.24, 2.3, 20], "900 K": [0.022, 0.22, 2.1, 18]}}, "fermi_level_above_the_conduction_band_bottom_eV": {"300 K": [-0.08, -0.01, 0.07, 0.32], "600 K": [-0.22, -0.1, 0.04, 0.3], "900 K": [-0.38, -0.2, -0.01, 0.27]}, "conductivity_mass_in_electron_masses": {"300 K": [0.61, 0.62, 0.66, 0.8], "600 K": [0.69, 0.7, 0.73, 0.87], "900 K": [0.77, 0.77, 0.8, 0.97]}, "seebeck_mass_in_electron_masses": {"300 K": [0.91, 0.93, 1.0, 1.3], "600 K": [1.0, 1.0, 1.0, 1.2], "900 K": [1.1, 1.1, 1.1, 1.2]}, "highest_power_factor_over_relaxation_time_1e10_W_per_m_K2_s": {"300 K": 6.6, "600 K": 18, "900 K": 32}, "doping_at_that_power_factor_per_cm3": {"300 K": 8e+19, "600 K": 6e+20, "900 K": 6e+20}, "seebeck_coefficient_at_that_power_factor_microvolt_per_K": {"300 K": -141, "600 K": -92, "900 K": -133}, "with_a_coefficient_of_at_least_100_microvolt_per_K": {"highest_power_factor_over_relaxation_time_1e10_W_per_m_K2_s": {"600 K": 18}, "doping_at_that_power_factor_per_cm3": {"600 K": 5e+20}, "seebeck_coefficient_at_that_power_factor_microvolt_per_K": {"600 K": -100}}, "gap_of_these_bands_eV": 2.16}, "ground_state": {"method": "r²SCAN+rVV10", "program": "dft", "energy_above_hull_meV_per_atom": 0, "magnetic_order": "none"}, "notes_on_the_results": {"notes": ["The bands are r²SCAN's, corrected by a fit to HSE06's own levels at 48 k-points. Near the edges the fit misses a point that is left out of it by about 19 meV, on average.", "The bands have a gap of 2.16 eV, against a gap of 1.92 eV in r²SCAN with spin–orbit coupling. HSE06 places f bands only roughly, so these results would be unreliable if the narrow f bands of La lay near a band edge, which this calculation doesn't tell.", "Within 0.3 eV of their bottom, the conduction bands have minima at the zone-boundary point k = (0, 1, 0) (one valley) and at Γ (one valley, 0.04 eV higher). Here k is in the reciprocal axes of the conventional cell. Near the conduction band's bottom the fit misses one of HSE06's own levels by 37 meV, so a valley there may be only the fit's, and the electrons' masses and coefficients may be well off. Valleys with a barrier of under 15 meV between them count as one.", "The values without an axis are for grains of all orientations side by side. It can conduct under 5% as well along b as it does at best, so the coefficient there is of little use.", "The highest power factor is sought among the dopings of 10¹⁷ to 10²¹ per cm³ that give the coefficient the carriers' own sign, and leave the Fermi level within 0.5 eV of the gap. At 600 K its coefficient is under 100 μV/K in size, so the carriers' own conduction of heat would leave a poor thermoelectric."]}, "run_times": {"this_property": ["r²SCAN single point, 2 runs (12 atoms): 14 s (24 k-points) and 25 s (96 k-points) on 4 vCPUs (AMD EPYC).", "r²SCAN single point with band energies (12 atoms, 24 k-points, bands at 48 k-points): 11 s on 16 vCPUs (AMD EPYC).", "r²SCAN single point with band energies (12 atoms, 24 k-points, bands at 8 k-points): 17 s on 4 vCPUs (AMD EPYC).", "r²SCAN+SOC single point with band energies, 6 runs (12 atoms, 24 k-points): from 22 s (bands at 6 k-points) to 96 s (bands at 60 k-points) on 16 vCPUs (Intel Xeon), summing to 5.3 min.", "Gaussian-process model of a hybrid's correction to the bands, 4 runs: 1 to 2 s each on 4 vCPUs (Intel Xeon), summing to 6 s.", "HSE06+SOC single point with band energies, 4 runs (12 atoms, 10 k-points, light settings): from 2.4 min (bands at 9 k-points) to 3.6 min (bands at 12 k-points) on 32 vCPUs (Intel Xeon), summing to 11 min.", "BoltzTraP2, band interpolation and Boltzmann transport (12 atoms, 12 bands, 183 irreducible k-points): 3 s on 4 vCPUs (Intel Xeon).", "BoltzTraP2, band interpolation and search for valleys (12 atoms, 12 bands, 183 irreducible k-points): 2 s on 4 vCPUs (Intel Xeon).", "Together these used 7.5 vCPU-hours."]}}